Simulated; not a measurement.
{"formula": "Sr2As6O11", "space_group": "P1", "property": "band gap under pressure", "method": {"name": "r²SCAN, from cells of slightly less and more volume with the shape and atoms relaxed, at 0 K", "program": "dft", "known_error": "In our tests of r²SCAN on nine mostly stiff crystals without moments, the gap's dE/d ln V was on average 1.0 eV from the measured one and its dE/dP 7 meV per GPa, though a soft crystal's error per GPa can be many times that."}, "notes": ["The remaining notes are on the crystal's structure and ground state.", "The gap in r²SCAN is typically 20 to 30% too narrow, by our tests."], "structure": {"cell": {"a": 5.206, "b": 6.895, "c": 8.998, "alpha": 70.06, "beta": 84.93, "gamma": 82.23}, "sites": [["Sr", "1a", 0, 0, 0], ["Sr", "1a", 0.4536, 0.6241, 0.8458], ["As", "1a", 0.0386, 0.9151, 0.5452], ["As", "1a", 0.4752, 0.7053, 0.3458], ["As", "1a", 0.4963, 0.1886, 0.2569], ["As", "1a", 0.5069, 0.1588, 0.7162], ["As", "1a", 0.9704, 0.4447, 0.1708], ["As", "1a", 0.979, 0.4305, 0.6253], ["O", "1a", 0.0127, 0.6357, 0.9973], ["O", "1a", 0.1131, 0.9737, 0.7042], ["O", "1a", 0.2036, 0.7481, 0.2474], ["O", "1a", 0.2275, 0.2472, 0.1308], ["O", "1a", 0.233, 0.3357, 0.7656], ["O", "1a", 0.3563, 0.773, 0.5235], ["O", "1a", 0.5166, 0.9645, 0.893], ["O", "1a", 0.6258, 0.9482, 0.2361], ["O", "1a", 0.7089, 0.3353, 0.1018], ["O", "1a", 0.7331, 0.3168, 0.7689], ["O", "1a", 0.8899, 0.6741, 0.6577]], "relaxed_in": "r²SCAN", "starting_structure": "a guess, made by putting other elements into another crystal's structure, and relaxing or resizing it with learned potentials"}, "values": {"gap_slope_with_pressure_meV_per_GPa": -90.9, "gap_slope_with_log_volume_eV": 2.74, "least_direct_gap_slope_with_log_volume_eV": 1.83, "hydrostatic_bulk_modulus_GPa": 30.2}, "ground_state": {"method": "r²SCAN", "program": "dft", "energy_above_hull_meV_per_atom": 5, "band_gap_eV": 3.47, "magnetic_order": "none"}, "notes_on_the_results": {"notes": ["With 2% less and more volume (steps of 0.02 in ln V), and the shape and atoms relaxed, the pressure changes by +0.64 and −0.56 GPa, which is a bulk modulus of 30.2 GPa. Each 1% of volume changes a by 0.11%, b by 0.38% and c by 0.56%, and the angles too.", "The r²SCAN gap changes by −57 meV when squeezed and by +52 meV when stretched, so dE/d ln V is 2.74 eV and dE/dP is −90.9 meV per GPa.", "The least direct gap changes by −40 meV when squeezed and by +34 meV when stretched, so its dE/d ln V is 1.83 eV and its dE/dP is −60.7 meV per GPa."]}, "run_times": {"this_property": ["r²SCAN relaxation in a fixed cell, 11 runs (19 atoms, 140 k-points): from 43 s (4 steps) to 95 s (8 steps) on 16 vCPUs (AMD EPYC), summing to 14 min.", "r²SCAN single point with band energies, 3 runs (19 atoms, 36 k-points, bands at 84 k-points): 21 to 28 s each on 16 vCPUs (AMD EPYC), summing to 71 s.", "Together these used 3.9 vCPU-hours."]}}